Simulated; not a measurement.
{"formula": "Y2Ir2Sn", "space_group": "C2/c", "property": "Bader charges", "method": {"name": "r²SCAN, with Bader's analysis of the density", "program": "our DFT code", "known_error": "In our tests on over 100 crystals, our DFT code's and VASP's mean charges of an element differed by 0.01 e in the median, and by about 0.3 e at most, in perchlorates, where our DFT code's match a calculation with all the electrons."}, "notes": ["A Bader charge is not an oxidation state: in a salt it's usually smaller, and in an alloy it also counts how the atoms share the space.", "Our own script averages the atoms' charges, and gives any maximum of the density on a bond between two like atoms of a non-metal or metalloid to those atoms.", "Electrons between the atoms, as in an electride, count as an atom's unless the density has a maximum there.", "The values leave out spin–orbit coupling."], "structure": {"cell": {"a": 10.059, "b": 5.515, "c": 8.021, "beta": 104.32}, "sites": [["Y", "8f", 0.1466, 0.1572, 0.1486], ["Ir", "8f", 0.1401, 0.3592, 0.4996], ["Sn", "4e", 0, 0.6586, 0.25]], "relaxed_in": "r²SCAN", "starting_structure": "a calculated one from the Alexandria database"}, "values": {"mean_charges_e": {"Y": 1.71, "Ir": -1.64, "Sn": -0.14}, "mean_basin_volumes_Å3": {"Y": 15.5, "Ir": 26.6, "Sn": 23.8}}, "ground_state": {"method": "r²SCAN", "program": "our DFT code", "energy_above_hull_meV_per_atom": 0, "magnetic_order": "none"}, "run_times": {"this_property": ["Our DFT code, r²SCAN single point with Bader charges (10 atoms, 405 k-points): 15 s on 16 vCPUs (AMD EPYC)."]}}